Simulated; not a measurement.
{"formula": "Ag2Al2SeS3", "space_group": "C2", "property": "point defect", "of": {"defect": "S on Se's site"}, "method": {"name": "r²SCAN supercell at one k-point, searched from several starting structures in PBEsol, corrected for its size, and set against HSE06's band edges", "program": "VASP 6.6.1, with our DFT code for the band edges and the permittivity, and pydefect 0.10.1 for the correction", "known_error": "This sort of defect wasn't checked systematically, but donors' levels deeper than 0.1 eV were 0.4 eV from measured ones on average, and anion vacancies' 0.6 eV; formation energies were 0.5 eV off for Schottky and Frenkel pairs, nearly all in halides, and a like calculation of neutral oxygen vacancies was 0.8 eV off."}, "notes": ["Charges from +2 to −2 were calculated, in a supercell of 48 atoms whose images lie 10.5 Å apart. There, at one mean-value k-point, away from Γ, VASP relaxed 13 defect structures with PBEsol, and then, with r²SCAN, the best at each charge that the defect held. A relaxation stops, often at its first step in the second functional, once it is predicted to gain under 4 meV more in the first or 8 meV in the second, and that gain is counted. One that runs out of steps may have up to 50 meV left. The size correction (after Kumagai and Oba) uses a static permittivity of 7.7 to 8.0 by axis.", "An electron that might trap itself beside it wasn't sought. Only the nearest neighbours are listed, so longer bonds may be left out.", "The remaining notes are on the crystal's structure and ground state.", "r²SCAN puts Cu's and Ag's filled d levels too high, so such a compound's gap is typically 0.6 to 1.1 eV too narrow, and can close."], "caution": "Some of these results are doubtful; see the notes after them.", "values": {"stable_charges": null, "transition_levels": null, "formation_energy_with_fermi_level_at_valence_band_top_eV": null, "formation_energy_with_fermi_level_in_mid_gap_eV": null}, "structure": {"cell": {"a": 11.923, "b": 5.751, "c": 5.847, "beta": 118.53}, "sites": [["Ag", "4c", 0.1339, 0, 0.871], ["Al", "4c", 0.127, 0.5177, 0.3822], ["Se", "2a", 0, 0.2957, 0], ["S", "2b", 0, 0.7198, 0.5], ["S", "4c", 0.2508, 0.267, 0.7026]], "relaxed_in": "r²SCAN", "starting_structure": "a calculated one from the Open Quantum Materials Database"}, "ground_state": {"method": "r²SCAN", "program": "our DFT code", "energy_above_hull_meV_per_atom": 3, "magnetic_order": "none"}, "notes_on_the_results": {"notes": ["The band edges are HSE06's, by our DFT code, 2.9 eV apart. Aligned by the mean electrostatic potential, HSE06's valence-band top lies 0.52 eV below r²SCAN's, and its conduction-band bottom 0.11 eV above r²SCAN's, whose gap is 2.29 eV with the supercell's settings. Unless it is said below, a deep level stays put while those edges move, so its depth changes by that edge's shift.", "The defect's levels aren't settled, since at a charge of +2 the whole cell rearranged. Started from the same rearrangement, the perfect supercell gains nothing that matters in PBEsol, so the rearrangement is the defect's own, and reaches too far for this cell.", "The study goes on without counting those runs of the defect, so none of the numbers below is settled. That leaves no calculated state at a charge of +2, though one there may be stable. It may lie far lower, so any formation energy below may be far too high, and any charge beyond those that were calculated is a guess. The states that are counted give no level in the gap.", "At a charge of 0, it has 2 Al at 2.27 Å and 2 Ag at 2.59 Å, where Se had 2 Al at 2.38 Å and 2 Ag at 2.68 Å.", "Formation energy, not settled: 0.01 eV with the Fermi level in mid-gap (0.01 eV at the valence-band top and 0.01 eV at the conduction-band bottom), under the conditions of growth that favour the defect most, with chemical potentials, counted from the elements at 0 K, of −0.34 eV for S and 0.00 eV for Se, in equilibrium with solid AgAlS₂ from the Materials Project. These energies put the crystal 3 meV per atom above its competing phases of other formulas, which is within the functional's error, so it is taken as level with them, which narrows the chemical potentials' range or fixes them.", "At a charge of +2 at least one starting structure didn't settle, or rearranged the whole cell, and is left out.", "These further numbers aren't settled. A state at a charge of +2 isn't counted, since the whole cell rearranged. If it is counted, then by r²SCAN's own states, at +2 and 0, the uncounted state at a charge of +2 misses being stable by 1.16 eV."]}, "run_times": {"this_property": ["Our DFT code, r²SCAN single point (8 atoms, 60 k-points): 9 s on 4 vCPUs (AMD EPYC).", "Our DFT code, HSE06 single point with band energies (8 atoms, 60 k-points, bands at 3 k-points): 57 s on 16 vCPUs (AMD EPYC).", "Our DFT code, r²SCAN single point with band energies (8 atoms, 5×5×5 k-mesh, bands at 4 k-points): 13 s on 4 vCPUs (AMD EPYC).", "Our DFT code, r²SCAN DFPT Γ-point phonons, permittivity and Born charges with their ground state (8 atoms, 96 k-points, further k-points of its own for the field's response): 37 s on 16 vCPUs (AMD EPYC).", "pydefect, finite-size charge corrections, 13 runs: 2 to 3 s each on 4 vCPUs (AMD EPYC), summing to 28 s.", "Its runs, timed or not, include those on the perfect crystal, and any on an element, but not those behind its hull of competing phases."]}}